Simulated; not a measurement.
{"formula": "C18H15ClN2O2", "space_group": "P-1", "property": "band gap", "method": {"name": "HSE06, without phonons or spin–orbit coupling, but for the values that name the coupling", "program": "dft", "known_error": "In our tests on crystals of molecules or rare-gas atoms, HSE06's gap was 2 to 4.6 eV narrower than our G₀W₀'s and 3.8 narrower than one measured band gap, though 0.3 above one edge of absorption."}, "notes": ["Coordinates of k are in the reciprocal axes of the conventional cell."], "values": {"band_gap_eV": 4.06, "gap_type": "indirect, but nearly direct", "valence_top_at": "zone-boundary point k = (0, 0.5, 0.5)", "conduction_bottom_at": "zone-boundary point k = (0, 0, 0.5)", "least_direct_gap_eV": 4.08, "least_direct_gap_at": "zone-boundary point k = (0, 0, 0.5)", "band_gap_with_spin_orbit_eV": 4.06}, "structure": {"cell": {"a": 8.586, "b": 9.1, "c": 9.711, "alpha": 86.42, "beta": 72.4, "gamma": 88.18}, "sites": [["C", "2i", -0.0089, 0.2491, 0.0377], ["C", "2i", 0.0215, 0.653, 0.8426], ["C", "2i", 0.054, 0.5603, 0.2581], ["C", "2i", 0.0821, 0.4556, 0.6223], ["C", "2i", 0.089, 0.4602, 0.1489], ["C", "2i", 0.1589, 0.669, 0.721], ["C", "2i", 0.1664, 0.125, 0.8276], ["C", "2i", 0.1855, 0.5739, 0.6104], ["C", "2i", 0.1845, 0.986, 0.3468], ["C", "2i", 0.1964, 0.0399, 0.2074], ["C", "2i", 0.259, 0.0596, 0.431], ["C", "2i", 0.2809, 0.1695, 0.151], ["C", "2i", 0.2944, 0.2226, 0.9962], ["C", "2i", 0.3423, 0.3852, 0.9617], ["C", "2i", 0.3466, 0.1867, 0.3741], ["C", "2i", 0.3499, 0.1359, 0.7564], ["C", "2i", 0.3573, 0.2423, 0.2344], ["C", "2i", 0.4147, 0.1267, 0.8863], ["H", "2i", 0.107, 0.3796, 0.5364], ["H", "2i", 0.0925, 0.1754, 0.7634], ["H", "2i", 0.1384, 0.6492, 0.2484], ["H", "2i", 0.1177, 0.8858, 0.3906], ["H", "2i", 0.1299, 0.0106, 0.8576], ["H", "2i", 0.1425, 0.9796, 0.1406], ["H", "2i", 0.2439, 0.7562, 0.7156], ["H", "2i", 0.249, 0.0167, 0.5399], ["H", "2i", 0.2654, 0.592, 0.0126], ["H", "2i", 0.3797, 0.2417, 0.6959], ["H", "2i", 0.3998, 0.0481, 0.6836], ["H", "2i", 0.4062, 0.2446, 0.4382], ["H", "2i", 0.4075, 0.0134, 0.9316], ["H", "2i", 0.4235, 0.3435, 0.193], ["H", "2i", 0.4609, 0.8347, 0.1371], ["O", "2i", 0.1336, 0.7896, 0.9894], ["O", "2i", 0.4701, 0.4243, 0.8725], ["N", "2i", 0.141, 0.2057, 0.959], ["N", "2i", 0.2305, 0.485, 0.0332], ["Cl", "2i", 0.3441, 0.6027, 0.4518]], "relaxed_in": "r²SCAN+rVV10", "starting_structure": "a measured one from the Crystallography Open Database"}, "ground_state": {"method": "r²SCAN+rVV10", "program": "dft", "energy_above_hull_meV_per_atom": 215, "band_gap_eV": 3.29, "magnetic_order": "none"}, "notes_on_the_results": {"notes": ["Spin–orbit coupling doesn't change the gap in r²SCAN on this structure, and so is taken not to change HSE06's.", "The remaining notes are on the crystal's structure and ground state.", "Its volume ends 7% smaller than in the measured structure from which it began. The calculation leaves out thermal and zero-point expansion."]}, "run_times": {"this_property": ["HSE06 single point with band energies (76 atoms, 8 k-points, bands at 5 k-points): 79 s on 32 vCPUs (Intel Xeon).", "r²SCAN single point, 2 runs (76 atoms): 12 s (3×3×3 k-mesh) and 28 s (60 k-points) on 16 vCPUs (AMD EPYC).", "r²SCAN single point with band energies, 2 runs (76 atoms, 3×3×3 k-mesh): 17 s (bands at 29 k-points) and 37 s (bands at 69 k-points) on 16 vCPUs (AMD EPYC).", "r²SCAN+SOC single point with band energies (76 atoms, 3×3×3 k-mesh, with a search for the band edges over many further k-points): 45 s on 16 vCPUs (Intel Xeon).", "Together these used 79 vCPU-minutes.", "Of these, the runs added for a study of the band edges with spin–orbit coupling (methods run: r²SCAN, r²SCAN+SOC) used 37 vCPU-minutes.", "A calculation may also rest on runs that weren't added for it."]}}